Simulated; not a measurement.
{"formula": "BaSrFe4O8", "space_group": "Cmc2_1", "property": "magnetic ordering temperature, exchange couplings and magnons", "method": {"name": "r²SCAN linear response, with a classical Monte Carlo", "program": "The DFT code and UppASD 6.0.2"}, "notes": ["The spins are turned slightly, with all the electrons free to relax, and the energy is mapped on E = −Σ J e·e over pairs of unit vectors, so a positive J favours parallel spins.", "The magnons are from linear spin-wave theory without anisotropy.", "The response leaves out the U with which the crystal was relaxed.", "The Curie–Weiss temperature is much rougher than an ordering temperature, and can have the wrong sign where couplings compete.", "A coupling's neighbours are the number of such pairs that an atom of its first site has, on average.", "With the same couplings, quantum spins S would have mean-field and Curie–Weiss temperatures (S + 1)/S times as large as these classical ones.", "An element's sites are numbered as they come in the structure.", "The remaining notes are on the crystal's structure and ground state.", "In our tests on oxides, the gap in r²SCAN with a U missed measured ones by 0.5 eV on average, and was about as often too wide as too narrow.", "r²SCAN+U can choose the wrong magnetic order, or give one to a crystal that really has none."], "structure": {"cell": {"a": 8.167, "b": 18.859, "c": 5.389}, "sites": [["Ba", "4a", 0, 0.1151, 0], ["Sr", "4a", 0, 0.3684, 0.4679], ["Fe", "8b", 0.2159, 0.2094, 0.4721], ["Fe", "8b", 0.2302, 0.0434, 0.4903], ["O", "4a", 0, 0.046, 0.4862], ["O", "4a", 0, 0.2136, 0.3772], ["O", "8b", 0.1988, 0.3738, 0.8323], ["O", "8b", 0.209, 0.4602, 0.3243], ["O", "8b", 0.222, 0.2054, 0.8195]], "relaxed_in": "r²SCAN+U (U = 2.5 eV on Fe)", "starting_structure": "a calculated one from the Alexandria database"}, "values": {"neel_temperature_K": 879, "mean_field_temperature_K": 1500, "curie_weiss_temperature_K": -1430, "model_keeps_the_order": true, "magnon_bandwidth_meV": 169, "fastest_magnon_speed_km_per_s": 48, "slowest_magnon_speed_km_per_s": 35, "mean_spins_with_what_they_induce_μB": {"Fe1": 4.61, "Fe2": 4.61}, "chief_couplings": [{"pair": "Fe1–Fe2", "distance_Å": 3.13, "neighbours": 1, "spins": "opposed", "J_meV": -84.9}, {"pair": "Fe1–Fe1", "distance_Å": 3.15, "neighbours": 2, "spins": "opposed", "J_meV": -80.0}, {"pair": "Fe1–Fe1", "distance_Å": 3.53, "neighbours": 1, "spins": "opposed", "J_meV": -132.0}, {"pair": "Fe1–Fe1", "distance_Å": 5.13, "neighbours": 2, "spins": "parallel", "J_meV": 1.2}, {"pair": "Fe1–Fe1", "distance_Å": 5.13, "neighbours": 2, "spins": "parallel", "J_meV": 0.4}, {"pair": "Fe2–Fe2", "distance_Å": 3.15, "neighbours": 2, "spins": "opposed", "J_meV": -84.4}, {"pair": "Fe2–Fe2", "distance_Å": 3.76, "neighbours": 1, "spins": "opposed", "J_meV": -121.1}]}, "ground_state": {"method": "r²SCAN+U", "program": "dft", "energy_above_hull_meV_per_atom": 13, "magnetic_order": "antiferromagnetic"}, "notes_on_the_results": {"notes": ["In this calculation it is an insulator.", "All of one atom's couplings add up to: Fe1 +390, Fe2 +384 meV. In such a sum each counts as positive where it favours this order. The model fades them out between 7 and 14 Å, and each sum is of the faded ones, though the chief couplings are given whole. In the model, parallel spins lie 378 meV per spin above this order, with the structure held.", "In the model this order is stable against every small turn, so no spiral, canting or other order lies lower.", "The response is on a k-mesh of 24 points, with a smearing of 0.05 eV.", "For Cr, Mn, Fe and Ni, r²SCAN's couplings are usually too strong (judging by Alaei et al., arXiv:2504.15764). Classical spins order too low, which partly hides that in the temperature.", "The remaining notes are on the crystal's structure and ground state.", "The crystal lies 13 meV per atom above another structure of this formula, a measured one (COD 2106662) in space group P-31m."]}, "run_times": {"this_property": ["r²SCAN single point (56 atoms, 24 k-points, spin-polarised, light settings): 27 s on 16 vCPUs (AMD EPYC).", "r²SCAN single point with exchange couplings (56 atoms, 24 k-points, spin-polarised): 89 min on 16 vCPUs (Intel Xeon).", "UppASD, classical Heisenberg Monte Carlo temperature scan with the model's ground state and spin waves (16 spins and 1,760 couplings per cell, supercells of some thousands of spins): 3.5 min on 2 vCPUs (AMD EPYC).", "Together these used 24 vCPU-hours."]}}